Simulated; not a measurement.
{"formula": "InIrSe3", "space_group": "R-3", "property": "electric field gradients and quadrupole couplings", "method": {"name": "r²SCAN", "program": "dft", "known_error": "These runs use's own PAW data, which differ from the ground state's."}, "notes": ["The gradients are for atoms at rest. Vzz is the tensor's principal value of largest size. A coupling is the size of eQVzz/h, for the isotope's tabulated quadrupole moment Q (Stone, IAEA, INDC(NDS)-0833, 2021).", "Spin–orbit coupling is left out, which can move the gradients at and beside In and Ir. In our tests it moved some heavy elements' by next to nothing, and Bi's in Bi₂Se₃ by over half."], "values": {"sites": {"In": {"Vzz_1e21_V_per_m2": 8.55, "asymmetry": 0.0, "isotope": "115In", "quadrupole_coupling_size_MHz": 160, "highest_NQR_line_MHz": 26.6}, "Ir": {"Vzz_1e21_V_per_m2": 3.39, "asymmetry": 0.0, "Vzz_axis": "along c", "isotope": "191Ir", "quadrupole_coupling_size_MHz": 67.0, "highest_NQR_line_MHz": 33.5}, "Se": {"Vzz_1e21_V_per_m2": -12.1, "asymmetry": 0.43}}}, "structure": {"cell": {"a": 6.605, "c": 17.804}, "sites": [["In", "6c", 0, 0, 0.128], ["Ir", "6c", 0, 0, 0.3423], ["Se", "18f", 0.0219, 0.3922, 0.9212]], "relaxed_in": "r²SCAN", "starting_structure": "a calculated one from the Alexandria database"}, "ground_state": {"method": "r²SCAN", "program": "dft", "energy_above_hull_meV_per_atom": 56, "magnetic_order": "none"}, "notes_on_the_results": {"notes": ["By Löwdin's projections in the DFT code, Ir's d orbitals hold 7.92 electrons, and dxy + dx²−y² − (dxz + dyz)/2 − dz² is 0.00, with z along the axis of Vzz. These counts move charge from anions to cations, so they compare only between sites with like neighbours, and to about 0.03 electron. A positive imbalance makes Vzz more positive, but uneven p orbitals, which aren't counted, often outweigh it.", "The gradient at Ir is less sure than the known error says.", "The remaining notes are on the crystal's structure and ground state.", "At its size, the gap in r²SCAN is typically 20 to 40% too narrow, by our tests, and can be under half the real one."]}, "run_times": {"this_property": ["r²SCAN single point with electric field gradients (10 atoms, 6×6×6 k-mesh): 14 s on 4 vCPUs (Intel Xeon).", "r²SCAN single point (10 atoms, 6×6×6 k-mesh): 30 s on 4 vCPUs (Intel Xeon).", "Together these used 2.9 vCPU-minutes."]}}